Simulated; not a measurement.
{"formula": "Rb2CO3", "space_group": "P2_1/c", "property": "relaxed structure and ground state", "method": {"name": "HSEsol", "program": "dft", "in_general": "The crystal is relaxed with density functional theory in a plane-wave PAW code, using HSEsol, a hybrid of PBEsol with a quarter of exact exchange at short range, with spin. DFT starts from a learned potential's guess (PET-MAD or PET-OMat) where that lies near the starting structure, and from the starting structure too where the guess goes far. A few collinear magnetic orders are tried wherever a moment survives, and the relaxation keeps the starting symmetry unless such an order lowers it. All this is at 0 K, for perfectly ordered crystals, without zero-point energy, spin–orbit coupling, a Hubbard U or long-range dispersion forces. Here r²SCAN relaxes each crystal first and searches its magnetic orders. HSEsol then relaxes it again on a coarser k-mesh, and its energy is corrected to the usual mesh by the change that r²SCAN shows between the two. In HSE06, where we tested it, that leaves an error of about 2 meV per atom in an insulator, and up to 20 in a metal. Where both functionals give a crystal no moments and a gap of over 0.15 eV, and r²SCAN shows that the coarser mesh displaces its structure, that is corrected in the same way.", "caveats": ["HSEsol keeps HSE06's screening length, which HSE06's authors chose partly by its agreement with 13 solids' measured band gaps, and this crystal may have been among them."]}, "structure": {"cell": {"a": 5.812, "b": 9.914, "c": 7.463, "beta": 97.03}, "sites": [["Rb", "4e", 0.2406, 0.2239, 0.4772], ["Rb", "4e", 0.2596, 0.582, 0.3183], ["C", "4e", 0.2489, 0.5836, 0.7367], ["O", "4e", 0.077, 0.637, 0.8022], ["O", "4e", 0.2395, 0.0403, 0.1854], ["O", "4e", 0.4306, 0.6535, 0.7185]], "relaxed_in": "HSEsol", "starting_structure": "a measured one from the Crystallography Open Database", "before_relaxation": {"space_group": "P2_1/c", "cell": {"a": 5.875, "b": 10.129, "c": 7.307, "beta": 97.29}, "sites": [["Rb", "4e", 0.2386, 0.2344, 0.4765], ["Rb", "4e", 0.2568, 0.5824, 0.2965], ["C", "4e", 0.2623, 0.5824, 0.7557], ["O", "4e", 0.1015, 0.6343, 0.8344], ["O", "4e", 0.2449, 0.0373, 0.1994], ["O", "4e", 0.4406, 0.6501, 0.7333]]}}, "values": {"volume_Å3_per_atom": 17.78, "density_g_per_cm3": 3.59, "formation_energy_eV_per_atom": -1.845, "band_gap_eV": 5.16, "least_direct_gap_eV": 5.16, "magnetic_order": "none"}, "measured": ["Measured at an unlisted temperature: a = 5.875 Å, b = 10.129 Å, c = 7.307 Å and β = 97.29° (Chemistry - A European Journal 11, 1119, 2005; COD 1536449). The relaxed volume is 1.1% smaller. In the measured cell, the relaxed fractional coordinates put every atom within 0.27 Å of its measured place."], "notes_on_the_results": {"notes": ["Relaxed Rb₂CO₃: space group P2_1/c, 24 atoms in the primitive cell, 17.78 Å³ per atom, 3.59 g/cm³", "Neighbours: Rb1 has 6 O at 2.76 to 2.95 Å [RbO₆ octahedron, angles 79 to 113°]. Rb2 has 8 O at 2.93 to 3.11 Å and 1 C at 3.13 Å [3 more C at 3.36 to 3.37 Å]. C has 3 O at 1.28 Å and 1 Rb at 3.13 Å. O1 has 1 C at 1.28 Å and 4 Rb at 2.76 to 2.99 Å. O2 has 1 C at 1.28 Å and 5 Rb at 2.81 to 3.01 Å. O3 has 1 C at 1.28 Å and 5 Rb at 2.82 to 3.11 Å. The shortest Rb–Rb distance is 3.66 Å.", "DFT ends in this structure both from the starting structure and from a learned potential's guess. Those two relaxations were in r²SCAN, from whose result HSEsol went on.", "Formation energy: −1.845 eV per atom, from bcc Rb (space group Im-3m), graphite (space group P6_3/mmc) and O₂ molecules.", "Magnetism: no moments.", "r²SCAN had relaxed the crystal to 17.97 Å³ per atom.", "Band gap (HSEsol): 5.16 eV, direct, at Γ. On this structure r²SCAN's gap is 4.06 eV, and direct."]}, "run_times": {"this_calculation": ["r²SCAN single point, 3 runs (24 atoms): from 9 s (24 k-points, spin-polarised) to 21 s (90 k-points) on 16 vCPUs, summing to 47 s.", "r²SCAN single point, 2 runs (24 atoms): 9 s (8 k-points) and 14 s (24 k-points, spin-polarised) on 4 vCPUs.", "r²SCAN relaxation, 2 runs (24 atoms): 9 s (20 k-points, 5 steps) and 11 s (24 k-points, 7 steps) on 16 vCPUs (AMD EPYC).", "HSEsol relaxation (24 atoms, 8 k-points, 11 steps): 4.8 min on 16 vCPUs (AMD EPYC).", "r²SCAN single point with band energies, 2 runs (24 atoms, 24 k-points): 5 s (bands at 21 k-points) and 11 s (bands at 80 k-points) on 16 vCPUs (AMD EPYC).", "HSEsol single point with band energies (24 atoms, 12 k-points, bands at 1 k-point): 62 s on 16 vCPUs (Intel Xeon).", "Together these used 2.0 vCPU-hours."]}}